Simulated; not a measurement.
{"formula": "Cs2U2S5", "space_group": "Cmce", "property": "band gap", "method": {"name": "HSE06, without phonons or spin–orbit coupling", "program": "dft", "known_error": "We have no test on such magnets, and in our tests on four magnetic dioxides of actinides HSE06 missed the measured gap by 0.3 eV on average."}, "notes": ["Whether the gap is direct is judged in the zone of the magnetic cell, which is twice as large as the crystal's primitive cell and folds its bands.", "Spin–orbit coupling, which is left out, splits a partly filled f shell, and may change this gap markedly.", "The remaining notes are on the crystal's structure and ground state.", "A partly filled 5f shell has several states in r²SCAN, and a calculation can end in one that is up to 0.1 eV per atom above the lowest, with another gap and another ranking of the magnetic orders.", "The ground state's moments on uranium are the spins alone, without the orbital moments that spin–orbit coupling brings. The real moments on uranium, and their order, may be quite different, or they may vanish.", "r²SCAN puts the filled 5f levels of uranium too high and the empty ones too low, so the real gap may be much wider than r²SCAN's.", "r²SCAN+rVV10 can choose the wrong magnetic order, or give one to a crystal that really has none."], "caution": "The crystal's structure or ground state is in some doubt; see the notes after the results.", "values": {"band_gap_eV": 1.98, "gap_type": "direct", "least_direct_gap_eV": 1.98, "band_gap_with_spin_orbit_eV": null}, "structure": {"cell": {"a": 16.678, "b": 7.695, "c": 7.7}, "sites": [["Cs", "8d", 0.209, 0, 0], ["U", "8f", 0, 0.1641, 0.3361], ["S", "4a", 0, 0, 0], ["S", "16g", 0.1021, 0.1434, 0.6433]], "relaxed_in": "r²SCAN+rVV10", "starting_structure": "a calculated one from the Alexandria database"}, "ground_state": {"method": "r²SCAN+rVV10", "program": "dft", "energy_above_hull_meV_per_atom": 0, "band_gap_eV": 0.71, "band_gap_with_spin_orbit_eV": 0.56, "magnetic_order": "antiferromagnetic"}, "notes_on_the_results": {"notes": ["HSE06 with spin–orbit coupling isn't set up here for magnets. The change that the coupling makes in r²SCAN+rVV10 would leave a gap of 1.83 eV, but what it does to this partly filled shell there needn't hold in HSE06.", "The remaining notes are on the crystal's structure and ground state.", "The ground state's band edges weren't searched for again with spin–orbit coupling, so its gap with that may be too wide."]}, "run_times": {"this_property": ["HSE06 single point with band energies, 2 runs (36 atoms, 8 k-points, bands at 4 k-points, spin-polarised): 25 to 35 min each on 32 vCPUs.", "PBEsol+U single point, 2 runs (36 atoms, 4 k-points, spin-polarised): 80 s to 15 min each on 4 vCPUs (Intel Xeon).", "PBEsol+U search for the lowest filling of the orbitals (36 atoms, 4 k-points, spin-polarised, light settings): 3.9 min on 16 vCPUs (AMD EPYC).", "Together these used 34 vCPU-hours."]}}